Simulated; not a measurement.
{"formula": "La4NiIn", "space_group": "P2_1/m", "property": "magnetic moments under pressure", "method": {"name": "r²SCAN, from cells of slightly less and more volume with the shape and atoms relaxed, at 0 K", "program": "dft", "known_error": "In our tests of r²SCAN on three strongly magnetic metals, the net moment's fall with pressure was within 12% of the measured one in two of them, but three times too small in YFe₂, and in 29 crystals whose d ln m/d ln V was 1 or more, another meta-GGA found no magnetic order in half, and typically differed by a factor of two in the rest."}, "caution": "The crystal's structure or ground state is in some doubt; see the notes after the results.", "structure": {"cell": {"a": 5.934, "b": 7.209, "c": 8.788, "beta": 102.66}, "sites": [["La", "2e", 0.1049, 0.25, 0.0379], ["La", "2e", 0.7884, 0.25, 0.6107], ["La", "4f", 0.3657, 0.5061, 0.7739], ["Ni", "2e", 0.6444, 0.25, 0.9492], ["In", "2e", 0.2254, 0.25, 0.4196]], "relaxed_in": "r²SCAN", "starting_structure": "a calculated one from the Alexandria database"}, "values": {"log_moment_slope_with_log_volume": 5.25, "hydrostatic_bulk_modulus_GPa": 32.1}, "ground_state": {"method": "r²SCAN", "program": "dft", "energy_above_hull_meV_per_atom": 41, "magnetic_order": "ferromagnetic", "kind_of_order_is_decided_in_this_method": false}, "notes_on_the_results": {"notes": ["With 2% less and more volume (steps of 0.02 in ln V), and the shape and atoms relaxed, in the same magnetic order, the pressure changes by +0.67 and −0.62 GPa, which is a bulk modulus of 32.1 GPa. Each 1% of volume changes a by 0.40%, b by 0.36% and c by 0.20%, and the angles too.", "The integral of the spin density's size, which is 0.18 μB per atom, changes by −11.43% when squeezed and by +9.59% when stretched, so d ln m/d ln V is 5.25. The net moment changes by −0.088 and +0.073 μB per formula unit.", "The remaining notes are on the crystal's structure and ground state.", "The magnetic order is undecided, since a rougher run with opposed spins, which are slight within the atomic spheres, ended near or below parallel spins and wasn't followed up. DFT often gives a metal weak moments that the real one lacks, so this one's may not be real."]}, "run_times": {"this_property": ["r²SCAN relaxation in a fixed cell, 9 runs (12 atoms, 270 k-points, spin-polarised): from 2.0 min (2 steps) to 4.4 min (5 steps) on 16 vCPUs (AMD EPYC), summing to 28 min."]}}